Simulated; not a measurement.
{"formula": "Tl2CdSnSe4", "space_group": "I-42m", "property": "relaxed structure and ground state", "method": {"name": "rVV10", "program": "VASP 6.6.1", "in_general": "The crystal is relaxed with density functional theory in VASP, a plane-wave PAW code, using rVV10, a nonlocal van der Waals functional, with spin. DFT starts from a learned potential's guess (PET-MAD or PET-OMat) where that lies near the starting structure, and from the starting structure too where the guess goes far. A few collinear magnetic orders are tried wherever a moment survives, and the relaxation keeps the starting symmetry unless such an order lowers it. All this is at 0 K, for perfectly ordered crystals, without zero-point energy, spin–orbit coupling or a Hubbard U. VASP gives the energies, forces and stresses, and our own optimiser moves the atoms and the cell, with the stress corrected for the finite cutoff.", "caveats": ["Spin–orbit coupling, which is left out, may narrow or close this gap. In our tests on 202 insulators with thallium, pooled over methods from PBE and r²SCAN to hybrids and G₀W₀, it took 0.15 eV off the gap in the median, and up to 1.0."]}, "structure": {"cell": {"a": 8.18, "c": 7.014}, "sites": [["Tl", "4c", 0, 0.5, 0], ["Cd", "2a", 0, 0, 0], ["Sn", "2b", 0, 0, 0.5], ["Se", "8i", 0.1751, 0.1751, 0.2646]], "relaxed_in": "rVV10", "starting_structure": "a calculated one, made by putting other elements into a structure from the Materials Project or the Crystallography Open Database and relaxing it with the learned potential PET-OMat", "before_relaxation": {"space_group": "I-42m", "cell": {"a": 8.253, "c": 7.038}, "sites": [["Tl", "4c", 0, 0.5, 0], ["Cd", "2a", 0, 0, 0], ["Sn", "2b", 0, 0, 0.5], ["Se", "8i", 0.1704, 0.1704, 0.2661]]}}, "values": {"volume_Å3_per_atom": 29.33, "density_g_per_cm3": 6.76, "formation_energy_eV_per_atom": -0.443, "band_gap_eV": 0.6, "least_direct_gap_eV": 0.6, "magnetic_order": "none"}, "notes_on_the_results": {"notes": ["Relaxed Tl₂CdSnSe₄: space group I-42m, 8 atoms in the primitive cell, 29.33 Å³ per atom, 6.76 g/cm³", "Neighbours: Tl has 8 Se (4 at 3.44 and 4 at 3.54 Å) and 2 Tl at 3.51 Å. Cd has 4 Se at 2.75 Å [CdSe₄ tetrahedron, angles 95 to 117°]. Sn has 4 Se at 2.61 Å [SnSe₄ tetrahedron, angles 102 to 114°]. Se has 1 Sn at 2.61 Å, 1 Cd at 2.75 Å (Sn–Se–Cd 82°) and 4 Tl (2 at 3.44 and 2 at 3.54 Å). The shortest Cd–Sn distance is 3.51 Å.", "Formation energy: −0.443 eV per atom, from hcp Tl (space group P6_3/mmc), hcp Cd (space group P6_3/mmc), grey Sn (space group Fd-3m) and trigonal Se (space group P3_121).", "Magnetism: no moments survive from a start with parallel spins.", "Band gap (rVV10): 0.60 eV, direct, at the zone-boundary point k = (1, 0, 0). Spin–orbit coupling, which is left out, may narrow or close this gap. In our tests on 202 insulators with thallium, pooled over methods from PBE and r²SCAN to hybrids and G₀W₀, it took 0.15 eV off the gap in the median, and up to 1.0. Here k is in the reciprocal axes of the conventional cell."]}, "run_times": {"this_calculation": ["The learned potential PET-MAD, first guess at the structure, which DFT may not use (8 atoms): 13 s on 4 vCPUs (AMD EPYC).", "VASP, rVV10 single point (8 atoms, 3×3×3 k-mesh, spin-polarised, light settings): 34 s on 16 vCPUs (AMD EPYC).", "The learned potential PET-OMat, finite-difference Hessian to precondition DFT's relaxation, 2 runs (8 atoms): 7 to 8 s each on 4 vCPUs (Intel Xeon).", "VASP, rVV10 relaxation, 2 runs (8 atoms, 3 steps): 70 s (3×3×3 k-mesh) and 2.2 min (5×5×5 k-mesh) on 16 vCPUs (AMD EPYC).", "VASP, rVV10 single point with band energies (8 atoms, 5×5×5 k-mesh, bands at 63 k-points): 1.9 min on 16 vCPUs (Intel Xeon).", "Together these used 94 vCPU-minutes."]}}